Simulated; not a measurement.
{"pair": "Mo–Os", "atomic_numbers": [42, 76], "series": ["Short-range repulsion between Mo and another atom", "Short-range repulsion between Os and another atom"], "about": "The energy of two neutral atoms as they're pushed together, over that of the separate atoms in the same method. It sets how an ion scatters and slows in plasma etching, sputtering and implantation. Each value is that of the lowest electronic state found with the nuclei at rest. A real collision can be too fast to stay in that state, and can eject electrons, and in a solid the neighbours change the last few eV.", "method": "All-electron calculations in PySCF, spin-unrestricted, with scalar relativity (spin-free X2C), Gaussian nuclei, density fitting and no spin–orbit coupling. The basis is Dyall's uncontracted all-electron triple-zeta one, to which we added even-tempered diffuse functions, and d and f functions in its gaps. It has no counterpoise correction. Of the functionals, r²SCAN is the main one, and only ωB97M-V has a term for dispersion.", "search": "At each distance r²SCAN searched the spins and the numbers of filled σ, π, δ and φ orbitals, in the like double-zeta basis, with real orbitals and the symmetry C2v. It moved one electron at a time, tried the neighbouring distances' configurations and orbitals, and tried opposite spins on the two atoms. The other methods ranked up to twelve of its configurations within 2 eV of its lowest, in that basis. Its own lowest few and each of theirs were then run in the triple-zeta basis, where each method gives its lowest. They all start from r²SCAN's orbitals, so they can miss a state that it puts higher or lacks, as where Hartree–Fock would part the two spins further, or slide into another of the same symmetry. No solution's stability was tested, so one may be a saddle point, and too high. For each free atom, up to eight within 2 eV were run in every method. A d-block atom was also run from every high-spin filling of its s and d orbitals, and of their hybrids. Under about 100 eV, Hartree–Fock then made a like search of its own for the pair, and gives the lower of its two results. MP2 and CCSD(T) weren't run on that search's states.", "correlated_methods": "CCSD(T) is unrestricted MP2 in the triple-zeta basis, plus the difference between CCSD(T) and MP2 in the double-zeta one, without its highest empty orbitals. For the pair it's the lowest over the configurations that are lowest in r²SCAN, ωB97M-V or MP2. A run with an amplitude over 0.6 has broken down, and isn't counted, for the pair or for an atom. CCSD(T) also needs the same Hartree–Fock determinant in both bases. So under 100 eV it isn't given where a jump in the difference between their MP2 correlation energies suggests otherwise, as at about 0.2% of points. MP2 and CCSD(T) correlate the outer 44 of the 118 electrons, and are given only at distances where a gap still lies between those and the rest. In MP2 tests of four heavy pairs that freeze shallow shells, that raised the repulsion by up to 4% at 20 to 110 eV, and by up to 16% at a few eV.", "formulas": "ZBL, Kr–C and Molière aren't calculations of this pair. They're the general screened Coulomb formulas that simulators of sputtering and implantation use, with the last two on Firsov's screening length, as in SDTrimSP's manual (Mutzke et al., report IPP 2019-02).", "numerical_checks": "A sample of 89 pairs was searched again, about twice as widely. Atoms with open d shells are the hardest to search, and there is one such atom in 39 of those pairs, and two in 14. Of the sample's 1845 distances, the second search was over 0.05 eV lower at 5 (at worst by 0.08 eV, for Mg–La at 2.2 Å, or 4% of its energy of 2.11 eV), and the first at 4 (at worst by 0.12 eV, for Br–Zr at 2 Å, or 7.1% of its energy of -1.67 eV). At 24 test geometries of 12 pairs, a much finer grid, exact integrals on the same density, and dropping fewer nearly dependent functions each moved r²SCAN's repulsion by at most 0.004 eV, and at most 0.7%.", "lab_check": "This sort of pair hasn't been checked against measurements, which we have only for pairs of noble gases. Pairs of noble gases missed our check against 26 curves of 14 pairs, which were fitted to the scattering of fast beams between 1954 and 1974, and mostly come from one review (Leonas, Sov. Phys. Usp. 15, 266 (1973)). At the middles of those curves, from 0.4 to 78 eV, r²SCAN's closest approach is off by a mean 5.4% (the mark was 5%, the signed mean is +3.7% and the worst 13%), CCSD(T)'s by 5.4% and the ZBL formula's by 9.7%. In its changes between pairs, of a mean 0.61 Å, r²SCAN is off by 21% (the mark was a third), with the right sign in 219 of the 222 over 0.1 Å.", "doubts": ["All the methods lack spin–orbit coupling, which is strong in Os. In rough tests of six pairs with W, Pt, Pb or Bi (smeared r²SCAN without spin, in the double-zeta basis), it raised the repulsion by 8 to 48% at 2 to 5 eV, and moved it by up to 5% near 35 eV, and by at most 0.6% over 200 eV. So the last few eV are probably too low, and the free atom's spin needn't be the real one's.", "Some of these results are doubtful; see the notes after them."], "free_atoms_in_r²SCAN": {"Mo": {"spin": 6, "highest_filled_level_eV": -4.82}, "Os": {"spin": 4, "highest_filled_level_eV": -5.02}}, "energies_eV": [{"distance_Å": 0.35, "r²SCAN": 10659.8, "LDA": 10635.0, "PBE0": 10654.3, "ωB97M-V": 10659.2, "Hartree–Fock": 10675.0, "ZBL": 11611.3, "Kr–C": 10378.3, "Molière": 11914.9}, {"distance_Å": 0.4, "r²SCAN": 7309.5, "LDA": 7288.5, "PBE0": 7304.5, "ωB97M-V": 7308.6, "Hartree–Fock": 7320.7, "MP2": 7314.1, "CCSD(T)": 7316.1, "ZBL": 7973.2, "Kr–C": 7053.4, "Molière": 8471.6}, {"distance_Å": 0.45, "r²SCAN": 5098.7, "LDA": 5081.8, "PBE0": 5094.6, "ωB97M-V": 5097.7, "Hartree–Fock": 5106.6, "MP2": 5100.4, "CCSD(T)": 5102.4, "ZBL": 5630.8, "Kr–C": 4924.9, "Molière": 6149.0}, {"distance_Å": 0.5, "r²SCAN": 3597.2, "LDA": 3583.7, "PBE0": 3593.9, "ωB97M-V": 3596.3, "Hartree–Fock": 3601.9, "MP2": 3595.3, "CCSD(T)": 3597.5, "ZBL": 4067.9, "Kr–C": 3516.3, "Molière": 4531.4}, {"distance_Å": 0.6, "r²SCAN": 1924.1, "LDA": 1914.2, "PBE0": 1922.2, "ωB97M-V": 1923.5, "Hartree–Fock": 1928.5, "MP2": 1921.0, "CCSD(T)": 1923.3, "ZBL": 2237.8, "Kr–C": 1889.9, "Molière": 2541.6}, {"distance_Å": 0.7, "r²SCAN": 1103.2, "LDA": 1095.5, "PBE0": 1102.0, "ωB97M-V": 1103.0, "Hartree–Fock": 1108.1, "MP2": 1100.4, "CCSD(T)": 1102.8, "ZBL": 1297.8, "Kr–C": 1071.2, "Molière": 1469.4}, {"distance_Å": 0.8, "r²SCAN": 646.5, "LDA": 640.1, "PBE0": 645.7, "ωB97M-V": 646.4, "Hartree–Fock": 651.9, "MP2": 644.0, "CCSD(T)": 646.3, "ZBL": 782.9, "Kr–C": 630.6, "Molière": 867.7}, {"distance_Å": 0.9, "r²SCAN": 380.6, "LDA": 375.4, "PBE0": 380.0, "ωB97M-V": 380.5, "Hartree–Fock": 385.8, "MP2": 378.1, "CCSD(T)": 380.3, "ZBL": 487.4, "Kr–C": 381.5, "Molière": 520.7}, {"distance_Å": 1.0, "r²SCAN": 225.9, "LDA": 221.7, "PBE0": 225.6, "ωB97M-V": 225.9, "Hartree–Fock": 231.0, "MP2": 223.6, "CCSD(T)": 225.7, "ZBL": 311.5, "Kr–C": 235.5, "Molière": 316.3}, {"distance_Å": 1.1, "r²SCAN": 134.9, "LDA": 131.1, "PBE0": 134.7, "ωB97M-V": 134.9, "Hartree–Fock": 140.1, "MP2": 132.4, "CCSD(T)": 134.7, "ZBL": 203.8, "Kr–C": 147.5, "Molière": 194.1}, {"distance_Å": 1.2, "r²SCAN": 80.05, "LDA": 76.4, "PBE0": 79.85, "ωB97M-V": 80.13, "Hartree–Fock": 85.85, "MP2": 76.94, "CCSD(T)": 79.92, "ZBL": 136.1, "Kr–C": 93.46, "Molière": 120.1}, {"distance_Å": 1.3, "r²SCAN": 45.99, "LDA": 42.49, "PBE0": 45.89, "ωB97M-V": 46.17, "Hartree–Fock": 52.26, "MP2": 43.04, "CCSD(T)": 45.81, "ZBL": 92.66, "Kr–C": 59.75, "Molière": 74.87}, {"distance_Å": 1.4, "r²SCAN": 25.08, "LDA": 21.66, "PBE0": 25.12, "ωB97M-V": 25.43, "Hartree–Fock": 31.92, "MP2": 21.77, "CCSD(T)": 24.84, "ZBL": 64.16, "Kr–C": 38.47, "Molière": 46.94}, {"distance_Å": 1.5, "r²SCAN": 12.41, "LDA": 9.031, "PBE0": 12.59, "ωB97M-V": 12.95, "Hartree–Fock": 19.73, "MP2": 8.634, "CCSD(T)": 12.06, "ZBL": 45.12, "Kr–C": 24.92, "Molière": 29.57}, {"distance_Å": 1.6, "r²SCAN": 4.891, "LDA": 1.556, "PBE0": 5.22, "ωB97M-V": 5.655, "Hartree–Fock": 12.44, "MP2": 0.405, "CCSD(T)": 4.642, "ZBL": 32.18, "Kr–C": 16.22, "Molière": 18.72}, {"distance_Å": 1.8, "r²SCAN": -1.674, "LDA": -4.952, "PBE0": -1.348, "ωB97M-V": -0.822, "Hartree–Fock": 5.585, "MP2": -5.477, "CCSD(T)": -1.846, "ZBL": 16.96, "Kr–C": 6.954, "Molière": 7.583}, {"distance_Å": 2.0, "r²SCAN": -3.23, "LDA": -6.253, "PBE0": -2.675, "ωB97M-V": -2.034, "Hartree–Fock": 2.762, "MP2": -2.556, "CCSD(T)": -3.21, "ZBL": 9.293, "Kr–C": 3.021, "Molière": 3.11}], "closest_approach": {"about": "The turning point of a head-on collision with that energy in the centre-of-mass frame, by interpolating each method's energies.", "values": [{"energy_eV": 1, "distance_Å": {"r²SCAN": 1.686, "LDA": 1.611, "PBE0": 1.693, "ωB97M-V": 1.707, "MP2": 1.589, "CCSD(T)": 1.679, "ZBL": 2.819, "Kr–C": 2.269, "Molière": 2.258}, "formulas'_errors_in_%_of_r²SCAN's_distance": {"ZBL": 67.2, "Kr–C": 34.6, "Molière": 33.9}, "of_the_methods_but_Hartree–Fock": {"spread_in_%_of_r²SCAN's_distance": 7.0, "against_ZBL": "all stop the atoms closer together"}}, {"energy_eV": 3, "distance_Å": {"r²SCAN": 1.637, "LDA": 1.575, "PBE0": 1.644, "ωB97M-V": 1.653, "Hartree–Fock": 1.975, "MP2": 1.56, "CCSD(T)": 1.632, "ZBL": 2.403, "Kr–C": 2.002, "Molière": 2.008}, "formulas'_errors_in_%_of_r²SCAN's_distance": {"ZBL": 46.7, "Kr–C": 22.2, "Molière": 22.6}, "of_the_methods_but_Hartree–Fock": {"spread_in_%_of_r²SCAN's_distance": 5.7, "against_ZBL": "all stop the atoms closer together"}}, {"energy_eV": 10, "distance_Å": {"r²SCAN": 1.526, "LDA": 1.49, "PBE0": 1.529, "ωB97M-V": 1.534, "Hartree–Fock": 1.651, "MP2": 1.487, "CCSD(T)": 1.523, "ZBL": 1.975, "Kr–C": 1.714, "Molière": 1.738}, "formulas'_errors_in_%_of_r²SCAN's_distance": {"ZBL": 29.4, "Kr–C": 12.3, "Molière": 13.9}, "of_the_methods_but_Hartree–Fock": {"spread_in_%_of_r²SCAN's_distance": 3.1, "against_ZBL": "all stop the atoms closer together"}}, {"energy_eV": 30, "distance_Å": {"r²SCAN": 1.372, "LDA": 1.354, "PBE0": 1.372, "ωB97M-V": 1.373, "Hartree–Fock": 1.413, "MP2": 1.356, "CCSD(T)": 1.37, "ZBL": 1.621, "Kr–C": 1.457, "Molière": 1.497}, "formulas'_errors_in_%_of_r²SCAN's_distance": {"ZBL": 18.2, "Kr–C": 6.2, "Molière": 9.1}, "of_the_methods_but_Hartree–Fock": {"spread_in_%_of_r²SCAN's_distance": 1.4, "against_ZBL": "all stop the atoms closer together"}}, {"energy_eV": 100, "distance_Å": {"r²SCAN": 1.158, "LDA": 1.151, "PBE0": 1.157, "ωB97M-V": 1.158, "Hartree–Fock": 1.169, "MP2": 1.152, "CCSD(T)": 1.158, "ZBL": 1.28, "Kr–C": 1.185, "Molière": 1.239}, "formulas'_errors_in_%_of_r²SCAN's_distance": {"ZBL": 10.5, "Kr–C": 2.4, "Molière": 7.0}, "of_the_methods_but_Hartree–Fock": {"spread_in_%_of_r²SCAN's_distance": 0.6, "against_ZBL": "all stop the atoms closer together"}}, {"energy_eV": 300, "distance_Å": {"r²SCAN": 0.945, "LDA": 0.942, "PBE0": 0.945, "ωB97M-V": 0.945, "Hartree–Fock": 0.949, "MP2": 0.944, "CCSD(T)": 0.945, "ZBL": 1.009, "Kr–C": 0.949, "Molière": 1.011}, "formulas'_errors_in_%_of_r²SCAN's_distance": {"ZBL": 6.7, "Kr–C": 0.4, "Molière": 6.9}, "of_the_methods_but_Hartree–Fock": {"spread_in_%_of_r²SCAN's_distance": 0.3, "against_ZBL": "all stop the atoms closer together"}}, {"energy_eV": 1000, "distance_Å": {"r²SCAN": 0.718, "LDA": 0.717, "PBE0": 0.718, "ωB97M-V": 0.718, "Hartree–Fock": 0.719, "MP2": 0.718, "CCSD(T)": 0.718, "ZBL": 0.751, "Kr–C": 0.713, "Molière": 0.773}, "formulas'_errors_in_%_of_r²SCAN's_distance": {"ZBL": 4.5, "Kr–C": -0.8, "Molière": 7.6}, "of_the_methods_but_Hartree–Fock": {"spread_in_%_of_r²SCAN's_distance": 0.2, "against_ZBL": "all stop the atoms closer together"}}, {"energy_eV": 3000, "distance_Å": {"r²SCAN": 0.528, "LDA": 0.527, "PBE0": 0.527, "ωB97M-V": 0.528, "Hartree–Fock": 0.528, "MP2": 0.527, "CCSD(T)": 0.528, "ZBL": 0.55, "Kr–C": 0.525, "Molière": 0.571}, "formulas'_errors_in_%_of_r²SCAN's_distance": {"ZBL": 4.2, "Kr–C": -0.6, "Molière": 8.2}, "of_the_methods_but_Hartree–Fock": {"spread_in_%_of_r²SCAN's_distance": 0.1, "against_ZBL": "all stop the atoms closer together"}}]}, "momentum_transfer_cross_section": {"about": "The classical scattering integral of 1 − cos θ over the impact area, at that energy in the centre-of-mass frame, by our own quadrature. A calculated curve counts only where it's positive, so the pair's attraction is left out. The nuclear stopping is the energy that the moving atom loses to one at rest, integrated over the impact area, and so is that area times half its loss in a head-on collision. It's for the elements' mean masses, and leaves out electronic stopping.", "values": [{"energy_eV": 100, "area_Å²": {"r²SCAN": 4.73, "LDA": 4.67, "PBE0": 4.73, "ωB97M-V": 4.73, "MP2": 4.69, "CCSD(T)": 4.73, "ZBL": 5.91, "Kr–C": 4.99, "Molière": 5.39}, "formulas'_errors_in_%_of_r²SCAN's_area": {"ZBL": 25.0, "Kr–C": 5.5, "Molière": 13.8}, "nuclear_stopping": {"Mo on Os": {"energy_in_the_laboratory_eV": 150, "eV_Å²": {"r²SCAN": 317.0, "ZBL": 397.0}}, "Os on Mo": {"energy_in_the_laboratory_eV": 298, "eV_Å²": {"r²SCAN": 629.0, "ZBL": 786.0}}}}, {"energy_eV": 300, "area_Å²": {"r²SCAN": 3.25, "LDA": 3.23, "PBE0": 3.24, "ωB97M-V": 3.24, "MP2": 3.24, "CCSD(T)": 3.24, "ZBL": 3.74, "Kr–C": 3.29, "Molière": 3.67}, "formulas'_errors_in_%_of_r²SCAN's_area": {"ZBL": 15.2, "Kr–C": 1.3, "Molière": 13.2}, "nuclear_stopping": {"Mo on Os": {"energy_in_the_laboratory_eV": 451, "eV_Å²": {"r²SCAN": 653.0, "ZBL": 752.0}}, "Os on Mo": {"energy_in_the_laboratory_eV": 895, "eV_Å²": {"r²SCAN": 1290.0, "ZBL": 1490.0}}}}, {"energy_eV": 1000, "area_Å²": {"r²SCAN": 1.95, "LDA": 1.94, "PBE0": 1.95, "ωB97M-V": 1.95, "MP2": 1.95, "CCSD(T)": 1.95, "ZBL": 2.13, "Kr–C": 1.92, "Molière": 2.23}, "formulas'_errors_in_%_of_r²SCAN's_area": {"ZBL": 9.6, "Kr–C": -1.5, "Molière": 14.5}, "nuclear_stopping": {"Mo on Os": {"energy_in_the_laboratory_eV": 1504, "eV_Å²": {"r²SCAN": 1310.0, "ZBL": 1430.0}}, "Os on Mo": {"energy_in_the_laboratory_eV": 2983, "eV_Å²": {"r²SCAN": 2590.0, "ZBL": 2840.0}}}}, {"energy_eV": 3000, "area_Å²": {"r²SCAN": 1.09, "LDA": 1.09, "PBE0": 1.09, "ωB97M-V": 1.09, "MP2": 1.09, "CCSD(T)": 1.09, "ZBL": 1.19, "Kr–C": 1.08, "Molière": 1.28}, "formulas'_errors_in_%_of_r²SCAN's_area": {"ZBL": 8.5, "Kr–C": -1.5, "Molière": 16.9}, "nuclear_stopping": {"Mo on Os": {"energy_in_the_laboratory_eV": 4513, "eV_Å²": {"r²SCAN": 2200.0, "ZBL": 2390.0}}, "Os on Mo": {"energy_in_the_laboratory_eV": 8948, "eV_Å²": {"r²SCAN": 4360.0, "ZBL": 4730.0}}}}]}, "electronic_states": {"about": "In r²SCAN. The screening is the energy as a share of the bare nuclei's repulsion. The spin is the excess of electrons with one spin over those with the other, or 2S. Where S² is well over S(S + 1), the determinant mixes several spin states, and its spin needn't be the true ground state's. Other methods' spins are given where their lowest configuration's differs. A dipole is positive if the second atom's end is. The next configuration's energy is over the lowest's, and is given only where one that was run lies within 1 eV. It has to differ in its numbers of σ, π, δ or φ electrons, or of doubly filled orbitals.", "values": [{"distance_Å": 0.35, "screening": 0.0812, "electrons": "40 σ, 48 π, 24 δ, 6 φ", "spin": 0, "S²": 1.0, "highest_filled_level_eV": -2.78, "dipole_D": -0.53, "spin_in_other_methods": {"Hartree–Fock": 2}, "next_configuration_eV": 0.63, "starts_tried": 20}, {"distance_Å": 0.4, "screening": 0.0636, "electrons": "42 σ, 48 π, 24 δ, 4 φ", "spin": 0, "S²": 0.65, "highest_filled_level_eV": -3.02, "dipole_D": -1.41, "next_configuration_eV": 0.24, "starts_tried": 24}, {"distance_Å": 0.45, "screening": 0.0499, "electrons": "42 σ, 50 π, 22 δ, 4 φ", "spin": 4, "S²": 6.01, "highest_filled_level_eV": -3.22, "dipole_D": -2.98, "next_configuration_eV": 0.37, "starts_tried": 25}, {"distance_Å": 0.5, "screening": 0.0391, "electrons": "43 σ, 50 π, 21 δ, 4 φ", "spin": 4, "S²": 6.0, "highest_filled_level_eV": -3.39, "dipole_D": -0.96, "next_configuration_eV": 0.32, "starts_tried": 34}, {"distance_Å": 0.6, "screening": 0.0251, "electrons": "43 σ, 50 π, 21 δ, 4 φ", "spin": 4, "S²": 6.0, "highest_filled_level_eV": -2.38, "dipole_D": -3.6, "spin_in_other_methods": {"LDA": 2, "PBE0": 2, "MP2": 2, "CCSD(T)": 2}, "next_configuration_eV": 0.09, "starts_tried": 20}, {"distance_Å": 0.7, "screening": 0.0168, "electrons": "44 σ, 50 π, 20 δ, 4 φ", "spin": 4, "S²": 6.0, "highest_filled_level_eV": -3.79, "dipole_D": 0.72, "next_configuration_eV": 0.56, "starts_tried": 25}, {"distance_Å": 0.8, "screening": 0.0113, "electrons": "44 σ, 50 π, 20 δ, 4 φ", "spin": 2, "S²": 2.38, "highest_filled_level_eV": -4.57, "dipole_D": -2.12, "spin_in_other_methods": {"Hartree–Fock": 4}, "next_configuration_eV": 0.34, "starts_tried": 18}, {"distance_Å": 0.9, "screening": 0.00745, "electrons": "44 σ, 50 π, 20 δ, 4 φ", "spin": 2, "S²": 2.09, "highest_filled_level_eV": -4.33, "dipole_D": -2.57, "next_configuration_eV": 0.7, "starts_tried": 18}, {"distance_Å": 1.0, "screening": 0.00492, "electrons": "44 σ, 50 π, 20 δ, 4 φ", "spin": 2, "S²": 2.05, "highest_filled_level_eV": -4.21, "dipole_D": -2.71, "next_configuration_eV": 0.51, "starts_tried": 17}, {"distance_Å": 1.1, "screening": 0.00323, "electrons": "44 σ, 50 π, 20 δ, 4 φ", "spin": 2, "S²": 2.04, "highest_filled_level_eV": -4.12, "dipole_D": -2.84, "spin_in_other_methods": {"Hartree–Fock": 4}, "next_configuration_eV": 0.2, "starts_tried": 20}, {"distance_Å": 1.2, "screening": 0.00209, "electrons": "45 σ, 49 π, 20 δ, 4 φ", "spin": 0, "S²": 1.04, "highest_filled_level_eV": -3.75, "dipole_D": -1.94, "spin_in_other_methods": {"LDA": 2, "PBE0": 2, "Hartree–Fock": 2, "MP2": 2, "CCSD(T)": 2}, "next_configuration_eV": 0.01, "starts_tried": 35}, {"distance_Å": 1.3, "screening": 0.0013, "electrons": "45 σ, 48 π, 21 δ, 4 φ", "spin": 2, "S²": 2.01, "highest_filled_level_eV": -3.61, "dipole_D": -0.86, "next_configuration_eV": 0.32, "starts_tried": 32}, {"distance_Å": 1.4, "screening": 0.000764, "electrons": "45 σ, 48 π, 21 δ, 4 φ", "spin": 2, "S²": 2.01, "highest_filled_level_eV": -3.67, "dipole_D": -0.73, "next_configuration_eV": 0.73, "starts_tried": 35}, {"distance_Å": 1.5, "screening": 0.000405, "electrons": "45 σ, 48 π, 21 δ, 4 φ", "spin": 2, "S²": 2.01, "highest_filled_level_eV": -3.73, "dipole_D": -0.59, "next_configuration_eV": 0.29, "starts_tried": 35}, {"distance_Å": 1.6, "screening": 0.00017, "electrons": "45 σ, 48 π, 21 δ, 4 φ", "spin": 2, "S²": 2.01, "highest_filled_level_eV": -3.8, "dipole_D": -0.5, "spin_in_other_methods": {"MP2": 0}, "next_configuration_eV": 0.26, "starts_tried": 30}, {"distance_Å": 1.8, "screening": -6.55e-05, "electrons": "45 σ, 48 π, 21 δ, 4 φ", "spin": 2, "S²": 2.09, "highest_filled_level_eV": -3.99, "dipole_D": -0.68, "spin_in_other_methods": {"MP2": 0}, "next_configuration_eV": 0.1, "starts_tried": 35}, {"distance_Å": 2.0, "screening": -0.000141, "electrons": "45 σ, 48 π, 21 δ, 4 φ", "spin": 2, "S²": 2.77, "highest_filled_level_eV": -4.09, "dipole_D": -1.22, "next_configuration_eV": 0.28, "starts_tried": 32}]}, "convergence_with_the_basis": [{"distance_Å": 0.5, "r²SCAN_eV": {"double_zeta": 3620.1, "triple_zeta": 3597.2, "quadruple_zeta": 3590.0}, "triple_over_quadruple_in_%": 0.2}, {"distance_Å": 0.9, "r²SCAN_eV": {"double_zeta": 384.1, "triple_zeta": 380.6, "quadruple_zeta": 377.4}, "triple_over_quadruple_in_%": 0.8}, {"distance_Å": 1.4, "r²SCAN_eV": {"double_zeta": 25.8, "triple_zeta": 25.08, "quadruple_zeta": 24.72}, "triple_over_quadruple_in_%": 1.5}, {"distance_Å": 1.6, "r²SCAN_eV": {"double_zeta": 5.266, "triple_zeta": 4.891, "quadruple_zeta": 4.773}, "triple_over_quadruple_in_%": 2.5}], "against_VASP": {"about": "How close VASP's PAW files can come. These are other runs than those above: r²SCAN without spin and with Fermi smearing of 0.3 eV, for the pair and its atoms, so that both codes treat spin and occupations alike. The values are free energies. VASP had its PBE-made files, a cubic box of 11 Å and the stated cutoff. Its error is against PySCF with all electrons, and includes those of its frozen cores, its overlapping spheres, its cutoff and its box, and that of PySCF's basis. The box's reached 3.5% in tests with Cs, at 3 eV. VASP's error is given as a percentage only where the all-electron repulsion is over 3 eV. A null is a run that didn't converge or finish, as VASP's may not where its spheres overlap far.", "values": [{"distance_Å": 1.1, "all_electrons_eV": 129.1, "VASP_eV": {"Mo and Os at 400 eV": 35.62, "Mo_pv and Os_pv at 400 eV": 137.2, "Mo_sv_GW and Os_sv_GW at 900 eV": 143.8}, "error_in_%": {"Mo and Os at 400 eV": -72.4, "Mo_pv and Os_pv at 400 eV": 6.3, "Mo_sv_GW and Os_sv_GW at 900 eV": 11.4}}, {"distance_Å": 1.2, "all_electrons_eV": 73.98, "VASP_eV": {"Mo and Os at 400 eV": 18.57, "Mo_pv and Os_pv at 400 eV": 82.12, "Mo_sv_GW and Os_sv_GW at 900 eV": 82.97}, "error_in_%": {"Mo and Os at 400 eV": -74.9, "Mo_pv and Os_pv at 400 eV": 11.0, "Mo_sv_GW and Os_sv_GW at 900 eV": 12.2}}, {"distance_Å": 1.3, "all_electrons_eV": 40.14, "VASP_eV": {"Mo and Os at 400 eV": 8.508, "Mo_pv and Os_pv at 400 eV": 46.27, "Mo_sv_GW and Os_sv_GW at 900 eV": 44.62}, "error_in_%": {"Mo and Os at 400 eV": -78.8, "Mo_pv and Os_pv at 400 eV": 15.3, "Mo_sv_GW and Os_sv_GW at 900 eV": 11.2}}, {"distance_Å": 1.4, "all_electrons_eV": 19.31, "VASP_eV": {"Mo and Os at 400 eV": 1.823, "Mo_pv and Os_pv at 400 eV": 23.35, "Mo_sv_GW and Os_sv_GW at 900 eV": 21.21}, "error_in_%": {"Mo and Os at 400 eV": -90.6, "Mo_pv and Os_pv at 400 eV": 20.9, "Mo_sv_GW and Os_sv_GW at 900 eV": 9.8}}, {"distance_Å": 1.5, "all_electrons_eV": 6.645, "VASP_eV": {"Mo and Os at 400 eV": -3.138, "Mo_pv and Os_pv at 400 eV": 9.182, "Mo_sv_GW and Os_sv_GW at 900 eV": 7.401}, "error_in_%": {"Mo and Os at 400 eV": -147.2, "Mo_pv and Os_pv at 400 eV": 38.2, "Mo_sv_GW and Os_sv_GW at 900 eV": 11.4}}, {"distance_Å": 1.6, "all_electrons_eV": -0.882, "VASP_eV": {"Mo and Os at 400 eV": -6.236, "Mo_pv and Os_pv at 400 eV": 0.713, "Mo_sv_GW and Os_sv_GW at 900 eV": -0.535}}, {"distance_Å": 1.8, "all_electrons_eV": -7.461, "VASP_eV": {"Mo and Os at 400 eV": -8.968, "Mo_pv and Os_pv at 400 eV": -6.848, "Mo_sv_GW and Os_sv_GW at 900 eV": -7.35}}, {"distance_Å": 2.0, "all_electrons_eV": -8.722, "VASP_eV": {"Mo and Os at 400 eV": -9.123, "Mo_pv and Os_pv at 400 eV": -8.506, "Mo_sv_GW and Os_sv_GW at 900 eV": -8.689}}, {"distance_Å": 2.2, "all_electrons_eV": null, "VASP_eV": {"Mo and Os at 400 eV": -8.065, "Mo_pv and Os_pv at 400 eV": -7.919, "Mo_sv_GW and Os_sv_GW at 900 eV": -7.982}}, {"distance_Å": 2.4, "all_electrons_eV": -6.676, "VASP_eV": {"Mo and Os at 400 eV": -6.654, "Mo_pv and Os_pv at 400 eV": -6.644, "Mo_sv_GW and Os_sv_GW at 900 eV": -6.666}}]}, "notes_on_the_results": {"doubts": ["At 0.4, 1, 1.1, 1.6, 1.8 Å a coupled-cluster amplitude is over 0.25, so one determinant describes the pair poorly, and MP2 and CCSD(T) are less sure there.", "At 1.4, 1.5, 1.6, 1.8 Å MP2 is over 1.5 eV and over 10% from CCSD(T), so its second order isn't enough there."]}, "run_times": ["a free atom's levels in PySCF, in r²SCAN and then Hartree–Fock, to choose its frozen core, 2 runs (1 atoms): 10 to 20 s each on 16 vCPUs (AMD EPYC).", "all-electron runs of a free atom in PySCF: a search of its configurations in r²SCAN, and then LDA, PBE0, ωB97M-V, Hartree–Fock, MP2 and CCSD(T), 2 runs (1 atoms): 209 to 469 s each on 16 vCPUs (AMD EPYC, Intel Xeon).", "all-electron runs of the pair at each distance in PySCF: a search of its configurations in r²SCAN, and then LDA, PBE0, ωB97M-V, Hartree–Fock, MP2 and CCSD(T) (2 atoms): 24,754 s on 32 vCPUs (AMD EPYC).", "a search of the pair's configurations, in all-electron Hartree–Fock in PySCF (2 atoms): 6,917 s on 32 vCPUs (AMD EPYC).", "all-electron runs of a free atom in PySCF, from each high-spin filling of its s and d orbitals: r²SCAN, LDA, PBE0, ωB97M-V, Hartree–Fock, MP2 and CCSD(T), 2 runs (1 atoms): 227 to 828 s each on 16 vCPUs (AMD EPYC).", "all-electron r²SCAN single points without spin in PySCF, of the pair and its atoms (2 atoms): 556 s on 16 vCPUs (AMD EPYC)."]}